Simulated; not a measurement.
{"formula": "La3Pd2Ag3", "space_group": "Cmcm", "property": "relaxed structure and formation energy", "method": {"name": "r²SCAN", "program": "dft", "known_error": "On alloys and other crystals with few anions or none in our tests, it missed measured formation enthalpies by 0.05 eV per atom and volumes by 1.5% on average. Its competing phases and elements may have used any of our builds. Put on one zero, their energies agreed within 0.13 meV per atom in nine of ten, but about one magnetic run in fifty ended in another state."}, "notes": ["A learned potential took the relaxation's first steps, and DFT finished it. No distortion of lower symmetry was looked for, except any that an order of spins or orbitals brings, so the crystal may be unstable against one.", "The hull is built from a list of measured and predicted phases of these elements, in the same method. Most of those were relaxed by a learned potential and then loosely by DFT, which in a few left the potential's cell as it was.", "In our tests the cohesive energies of 22 transition metals missed by 0.4 eV per atom on average, and a compound carries its elements' errors in proportion.", "The states at the Fermi level are averaged over about 0.1 eV.", "A label such as La1 counts that element's sites, in the structure's order.", "The formation energy is relative to double hcp La, fcc Pd (ferromagnetic in r²SCAN, unlike the real metal; the moments lower that metal by about 10 meV per Pd atom) and fcc Ag.", "Our list of phases has no other structure of this formula, so none was compared."], "values": {"formation_energy_eV_per_atom": -0.531, "energy_above_hull_meV_per_atom": 31, "cohesive_energy_eV_per_atom": 4.11, "band_gap_eV": 0.0, "states_at_fermi_level_per_eV_per_atom": 0.55, "unenhanced_sommerfeld_coefficient_mJ_per_K2_per_mol_of_atoms": 1.28, "density_g_per_cm3": 8.12, "volume_Å3_per_atom": 24.36, "magnetic_order": "none", "dimensions_of_bonding": 3, "is_polar": false, "nearest_neighbours_Å": {"Pd–Ag": 2.81, "La–Ag": 2.99, "La–Pd": 3.07}, "neighbours": {"La1": "3 Ag (1 at 2.99 and 2 at 3.09 Å), 4 Pd at 3.13 Å and 2 La at 3.83 Å", "La2": "3 Pd at 3.07 Å, 7 Ag (2 at 3.22, 3 at 3.34 and 2 at 3.38 Å) and 2 La at 3.83 and 3.90 Å", "Pd": "4 Ag (2 at 2.81, 1 at 2.82 and 1 at 2.98 Å) and 5 La (3 at 3.07 and 2 at 3.13 Å)", "Ag1": "2 Pd at 2.82 Å and 7 La (1 at 2.99, 2 at 3.09 and 4 at 3.38 Å)", "Ag2": "3 Pd (2 at 2.81 and 1 at 2.98 Å), 3 Ag (2 at 3.19 and 1 at 3.21 Å) and 5 La (2 at 3.22 and 3 at 3.34 Å)"}, "lowest_mixture_of_other_formulas": [{"formula": "LaAg2", "space_group": "Imma", "share_of_atoms": 0.375, "formation_energy_eV_per_atom": -0.3, "structure_is_from": "the Materials Project"}, {"formula": "LaPdAg", "space_group": "Pnma", "share_of_atoms": 0.375, "formation_energy_eV_per_atom": -0.636, "structure_is_by_analogy": true}, {"formula": "LaPd", "space_group": "Cmcm", "share_of_atoms": 0.25, "formation_energy_eV_per_atom": -0.844, "structure_is_from": "the Materials Project"}], "energy_above_that_mixture_meV_per_atom": 31}, "structure": {"cell": {"a": 4.179, "b": 10.548, "c": 17.684}, "sites": [["La", "4c", 0, 0.1681, 0.25], ["La", "8f", 0, 0.4344, 0.1031], ["Pd", "8f", 0, 0.2762, 0.6225], ["Ag", "4c", 0, 0.8843, 0.25], ["Ag", "8f", 0, 0.1451, 0.0269]], "relaxed_in": "r²SCAN", "before_relaxation": {"source": "a calculated one from the Alexandria database", "space_group": "Cmcm", "cell": {"a": 4.183, "b": 10.64, "c": 17.781}, "sites": [["La", "4c", 0, 0.1684, 0.25], ["La", "8f", 0, 0.4334, 0.1033], ["Pd", "8f", 0, 0.2765, 0.6237], ["Ag", "4c", 0, 0.8864, 0.25], ["Ag", "8f", 0, 0.1425, 0.0272]]}}, "notes_on_the_results": {"notes": ["No lower state came from starting with parallel or opposed spins."]}, "run_times": {"relaxation_and_ground_state": ["The learned potential PET-MAD, first guess at the structure, which DFT may not use (16 atoms): 16 s on 4 vCPUs (AMD EPYC).", "r²SCAN single point, 3 runs (16 atoms): from 15 s (80 k-points, light settings) to 46 s (40 k-points, spin-polarised) on 4 vCPUs (AMD EPYC), summing to 78 s.", "r²SCAN single point, 9 runs: from 11 s (16 atoms, 80 k-points, spin-polarised, light settings) to 83 s (32 atoms, 48 k-points, spin-polarised, light settings) on 16 vCPUs, summing to 4.5 min.", "r²SCAN relaxation (16 atoms, 120 k-points, 5 steps): 13 s on 16 vCPUs (AMD EPYC).", "r²SCAN single point with band energies (16 atoms, 160 k-points, bands at 130 k-points): 27 s on 16 vCPUs (AMD EPYC).", "Together these used 89 vCPU-minutes."]}}